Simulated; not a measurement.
{"material": "amorphous Be₀.₆Zr₀.₄O₁.₄ on 4H-SiC", "family": "amorphous insulators on GaN and silicon carbide", "design": {"channel": "4H-SiC", "host": "Be", "guest": "Zr", "share": 0.4, "nitrogen": 0}, "what": "one cell of amorphous Be₀.₆Zr₀.₄O₁.₄", "formula": "Be30Zr20O70", "method": "Quenched from the melt with the learned potential PET-MAD, which also gave the vibrations, and relaxed with its cell in r²SCAN (our DFT code). The gap with vibrations is from one snapshot, so its difference from the gap at rest is noisy. A gap is at Γ. It passes over one filled level for every 20 anions, and up to as many empty ones that are spread over fewer than ten atoms. The optical permittivity is from r²SCAN in VASP.", "check_against_measurements": {"summary": "Barriers for holes were compared with 18 photoemission values from three groups, mostly of simple oxides on GaN. A change of insulator within one group's values was 0.63 eV off, against 1.03 eV for predicting no change, but among the metal oxides alone it was hardly better than predicting no change. Barriers for electrons failed the same check (1.6 eV off, no better than no change), and oxynitrides, the interface's own dipole and the other properties are unchecked.", "properties": {"barrier for holes": {"bar": "missed, with an error in a change of 0.63 eV, where 0.5 was allowed and predicting no change gives 1.03", "least_change_taken_as_resolved": "0.65 eV"}}, "failed": {"barrier for electrons": "an error in a change of 1.63 eV, against a bar of 0.50 and 1.60 for predicting no change"}}, "known_limit": "Against 12 measured cases on GaN and SiC, ten of this method's conduction edges were within about 0.8 eV, as often high as low. MgO's was about 3 eV too low, and that of an oxide of Al and Ti 1.5 eV too high. So a change in the barrier for electrons between insulators was no better than predicting none.", "caveats": ["By our own rule, a cell is partly crystallised if its cations' strongest Bragg peak is over half a perfect crystal's. Glassy ones have 0.15 to 0.4 of it, and some lie between.", "The hybrid's gaps of these glasses can miss those of real films by about 2 eV either way. Silica's is 9.9 eV against a measured 8.9 (Afanas'ev and Stesmans, 2000), and MgO's barriers on GaN are 2.3 eV for holes and 0.1 for electrons, against a measured 1.2 and 2.8 (Supardan and colleagues, 2019)."], "quench_ps": 15.0, "partly_crystallised": false, "density_g_cm3": 4.087, "optical_permittivity_zz": 3.739, "gap_ev": {"r2scan": 4.524, "hse06": 5.694, "dielectric_dependent_pbe0": 6.645, "dielectric_dependent_pbe0_with_vibrations": 6.426}, "cations": {"Be": {"anions_around": 3.533, "median_bond_angstrom": 1.6}, "Zr": {"anions_around": 6.55, "median_bond_angstrom": 2.144}}, "largest_force_left_ev_angstrom": 0.043, "structure_from_learned_potential": {"lattice_angstrom": [[10.902, 0.0, 0.0], [0.0, 10.902, 0.0], [0.0, 0.0, 10.902]], "sites_fractional": [["Be", 0.1394, 0.0129, 0.4656], ["O", 0.5974, 0.0655, 0.6431], ["Be", 0.4976, 0.6368, 0.3108], ["O", 0.7637, 0.0136, 0.8485], ["O", 0.8607, 0.0601, 0.4954], ["O", 0.0157, 0.3814, 0.6048], ["O", 0.789, 0.6627, 0.489], ["Be", 0.5994, 0.1276, 0.1897], ["O", 0.9171, 0.6771, 0.6702], ["Be", 0.4602, 0.7897, 0.0023], ["O", 0.1418, 0.5505, 0.7949], ["Zr", 0.1144, 0.1811, 0.0113], ["O", 0.4963, 0.132, 0.8483], ["O", 0.7182, 0.2452, 0.9289], ["Zr", 0.3631, 0.295, 0.8354], ["O", 0.9402, 0.7198, 0.9687], ["O", 0.7396, 0.8511, 0.1268], ["O", 0.3253, 0.4299, 0.1599], ["O", 0.4498, 0.8774, 0.8855], ["O", 0.2338, 0.5404, 0.4578], ["O", 0.5507, 0.1016, 0.0588], ["O", 0.6933, 0.7779, 0.8841], ["O", 0.2731, 0.3865, 0.6598], ["O", 0.1333, 0.2049, 0.202], ["O", 0.3369, 0.2933, 0.399], ["Be", 0.7776, 0.1592, 0.8407], ["Zr", 0.9496, 0.342, 0.2462], ["O", 0.9514, 0.9998, 0.0938], ["Be", 0.8751, 0.1191, 0.1502], ["Be", 0.5116, 0.7529, 0.5157], ["Zr", 0.1899, 0.3218, 0.4984], ["Zr", 0.333, 0.2474, 0.2263], ["Zr", 0.4919, 0.4793, 0.0719], ["O", 0.4865, 0.6535, 0.9852], ["Zr", 0.3991, 0.9073, 0.2993], ["O", 0.9017, 0.7138, 0.2608], ["Be", 0.105, 0.5344, 0.3854], ["Be", 0.4974, 0.6569, 0.6894], ["O", 0.4159, 0.8644, 0.1097], ["O", 0.5835, 0.7115, 0.3921], ["O", 0.3219, 0.9112, 0.6859], ["Be", 0.3518, 0.9232, 0.5496], ["Be", 0.6347, 0.636, 0.9051], ["O", 0.1145, 0.8293, 0.1229], ["Zr", 0.9017, 0.0213, 0.6792], ["O", 0.9413, 0.4873, 0.127], ["O", 0.3091, 0.2078, 0.0169], ["O", 0.6811, 0.1791, 0.4184], ["Be", 0.2705, 0.6258, 0.347], ["O", 0.2691, 0.153, 0.758], ["Be", 0.9085, 0.6981, 0.4039], ["O", 0.0786, 0.0045, 0.6091], ["O", 0.5711, 0.7742, 0.6553], ["O", 0.0379, 0.1341, 0.8386], ["Be", 0.4284, 0.5888, 0.863], ["Be", 0.3361, 0.8162, 0.7969], ["Be", 0.834, 0.7689, 0.584], ["Zr", 0.8375, 0.8806, 0.9685], ["Be", 0.918, 0.9413, 0.4094], ["Be", 0.7064, 0.9665, 0.2176], ["O", 0.6607, 0.4808, 0.4658], ["O", 0.4797, 0.8979, 0.4837], ["Be", 0.0623, 0.1261, 0.3154], ["Be", 0.2238, 0.5236, 0.1499], ["Be", 0.6108, 0.4318, 0.7275], ["O", 0.086, 0.3954, 0.3566], ["O", 0.9474, 0.8183, 0.4891], ["O", 0.1446, 0.7201, 0.6305], ["O", 0.7571, 0.3632, 0.1955], ["O", 0.163, 0.5662, 0.0323], ["O", 0.5429, 0.5152, 0.2486], ["O", 0.4324, 0.6329, 0.5615], ["O", 0.2674, 0.9484, 0.4391], ["O", 0.7462, 0.4365, 0.688], ["O", 0.1974, 0.0089, 0.9767], ["O", 0.9198, 0.1636, 0.2932], ["O", 0.5227, 0.3167, 0.7187], ["O", 0.9764, 0.8963, 0.8091], ["Zr", 0.2676, 0.577, 0.6401], ["Be", 0.5451, 0.1756, 0.7185], ["O", 0.7388, 0.0949, 0.1708], ["Zr", 0.0431, 0.7045, 0.8008], ["Zr", 0.0049, 0.3179, 0.7745], ["Zr", 0.8466, 0.4795, 0.5535], ["O", 0.7843, 0.9104, 0.341], ["O", 0.3412, 0.0585, 0.2063], ["Zr", 0.6596, 0.0045, 0.4692], ["Zr", 0.3961, 0.0318, 0.0116], ["O", 0.5239, 0.2501, 0.2347], ["O", 0.0445, 0.9755, 0.3287], ["O", 0.3479, 0.4772, 0.9033], ["O", 0.1502, 0.3385, 0.9056], ["O", 0.1266, 0.1581, 0.4435], ["O", 0.6779, 0.5302, 0.9966], ["O", 0.9149, 0.4335, 0.8722], ["O", 0.5604, 0.5605, 0.7857], ["O", 0.7642, 0.8925, 0.6286], ["Be", 0.1961, 0.4868, 0.9147], ["Be", 0.8338, 0.1843, 0.4159], ["O", 0.1999, 0.8153, 0.8697], ["O", 0.51, 0.3292, 0.9795], ["Zr", 0.6464, 0.3528, 0.3364], ["O", 0.8521, 0.196, 0.7257], ["Be", 0.0401, 0.9329, 0.1889], ["O", 0.3724, 0.7079, 0.3031], ["Be", 0.6675, 0.6175, 0.4441], ["Be", 0.1693, 0.8713, 0.0003], ["Zr", 0.8019, 0.3963, 0.0073], ["Be", 0.7997, 0.805, 0.2444], ["O", 0.3707, 0.68, 0.7713], ["O", 0.0008, 0.5993, 0.456], ["O", 0.1592, 0.5985, 0.258], ["O", 0.8446, 0.3403, 0.4175], ["O", 0.9351, 0.2435, 0.0714], ["Be", 0.5802, 0.2036, 0.9582], ["Zr", 0.6107, 0.909, 0.766], ["O", 0.5718, 0.9943, 0.2874], ["Zr", 0.1721, 0.0003, 0.7689], ["Be", 0.0256, 0.7095, 0.5553], ["Zr", 0.0225, 0.6542, 0.1245]]}, "structure_after_r2scan": {"lattice_angstrom": [[11.091, -0.124, 0.411], [-0.124, 10.732, -0.035], [0.411, -0.035, 10.989]], "sites_fractional": [["Be", 0.1504, 0.03, 0.4827], ["O", 0.6003, 0.061, 0.6457], ["Be", 0.5065, 0.6373, 0.3264], ["O", 0.7644, 0.0141, 0.8521], ["O", 0.8596, 0.0612, 0.4953], ["O", 0.0004, 0.3836, 0.5968], ["O", 0.7897, 0.6618, 0.4979], ["Be", 0.6001, 0.124, 0.1891], ["O", 0.9158, 0.6772, 0.6725], ["Be", 0.4471, 0.7816, 0.0043], ["O", 0.1335, 0.546, 0.7987], ["Zr", 0.1131, 0.1811, 0.013], ["O", 0.507, 0.1266, 0.8562], ["O", 0.7211, 0.2482, 0.9327], ["Zr", 0.3694, 0.2883, 0.8519], ["O", 0.9416, 0.7182, 0.9734], ["O", 0.7459, 0.8412, 0.1329], ["O", 0.3348, 0.4412, 0.1574], ["O", 0.4419, 0.8709, 0.8886], ["O", 0.2279, 0.5407, 0.4537], ["O", 0.5472, 0.1016, 0.064], ["O", 0.6933, 0.7745, 0.8816], ["O", 0.2243, 0.3776, 0.6482], ["O", 0.13, 0.2054, 0.1982], ["O", 0.322, 0.2963, 0.3888], ["Be", 0.7873, 0.1614, 0.8442], ["Zr", 0.9451, 0.3434, 0.241], ["O", 0.9518, 0.0005, 0.0814], ["Be", 0.8736, 0.118, 0.145], ["Be", 0.5094, 0.7547, 0.5196], ["Zr", 0.1672, 0.3309, 0.4798], ["Zr", 0.3393, 0.2509, 0.2188], ["Zr", 0.5117, 0.4874, 0.0846], ["O", 0.4626, 0.6416, 0.994], ["Zr", 0.4003, 0.9104, 0.3019], ["O", 0.9035, 0.7106, 0.2655], ["Be", 0.1047, 0.5446, 0.3774], ["Be", 0.4904, 0.6584, 0.6904], ["O", 0.4141, 0.861, 0.1148], ["O", 0.5935, 0.7109, 0.4022], ["O", 0.3201, 0.9101, 0.6872], ["Be", 0.3497, 0.9258, 0.5519], ["Be", 0.6496, 0.6303, 0.8851], ["O", 0.1104, 0.8306, 0.1149], ["Zr", 0.904, 0.0204, 0.6739], ["O", 0.9463, 0.4864, 0.1174], ["O", 0.3115, 0.2051, 0.0214], ["O", 0.6799, 0.1719, 0.4169], ["Be", 0.2757, 0.6259, 0.344], ["O", 0.2848, 0.1514, 0.7645], ["Be", 0.9107, 0.7013, 0.4075], ["O", 0.0866, 0.014, 0.6155], ["O", 0.5625, 0.7811, 0.6546], ["O", 0.0512, 0.1424, 0.8397], ["Be", 0.4241, 0.5865, 0.8642], ["Be", 0.3316, 0.8147, 0.7965], ["Be", 0.835, 0.7674, 0.5905], ["Zr", 0.8368, 0.8794, 0.9662], ["Be", 0.9174, 0.943, 0.4054], ["Be", 0.7071, 0.961, 0.2169], ["O", 0.6575, 0.4771, 0.4744], ["O", 0.4749, 0.897, 0.4835], ["Be", 0.0548, 0.1208, 0.308], ["Be", 0.2355, 0.5348, 0.1453], ["Be", 0.6067, 0.4329, 0.7289], ["O", 0.0779, 0.4067, 0.3405], ["O", 0.9482, 0.8243, 0.4929], ["O", 0.1431, 0.7138, 0.6267], ["O", 0.7571, 0.3701, 0.1948], ["O", 0.1748, 0.5695, 0.0316], ["O", 0.5505, 0.516, 0.259], ["O", 0.4311, 0.626, 0.5645], ["O", 0.2693, 0.9593, 0.4471], ["O", 0.7422, 0.437, 0.696], ["O", 0.2019, 0.0091, 0.974], ["O", 0.9127, 0.1613, 0.2865], ["O", 0.5218, 0.3143, 0.721], ["O", 0.9729, 0.8955, 0.8078], ["Zr", 0.2621, 0.5712, 0.6399], ["Be", 0.5479, 0.1719, 0.723], ["O", 0.7379, 0.0904, 0.163], ["Zr", 0.0357, 0.7026, 0.798], ["Zr", 0.0385, 0.3265, 0.7665], ["Zr", 0.8442, 0.4758, 0.5566], ["O", 0.782, 0.9086, 0.3431], ["O", 0.3404, 0.0592, 0.2104], ["Zr", 0.6557, 0.9979, 0.4694], ["Zr", 0.3964, 0.0272, 0.0165], ["O", 0.5264, 0.249, 0.2425], ["O", 0.0323, 0.9724, 0.3101], ["O", 0.341, 0.4707, 0.8713], ["O", 0.1574, 0.3392, 0.9152], ["O", 0.1107, 0.1579, 0.4344], ["O", 0.6846, 0.5338, 0.9856], ["O", 0.9258, 0.4265, 0.8645], ["O", 0.5597, 0.567, 0.7848], ["O", 0.7662, 0.8878, 0.6396], ["Be", 0.199, 0.4872, 0.912], ["Be", 0.831, 0.1819, 0.4137], ["O", 0.1892, 0.8135, 0.8635], ["O", 0.51, 0.3339, 0.9871], ["Zr", 0.6469, 0.3507, 0.3418], ["O", 0.8711, 0.1939, 0.7304], ["Be", 0.0316, 0.9343, 0.176], ["O", 0.3855, 0.7081, 0.3151], ["Be", 0.6701, 0.6163, 0.4566], ["Be", 0.1645, 0.8717, 0.9918], ["Zr", 0.8102, 0.3982, 0.0039], ["Be", 0.8008, 0.7982, 0.249], ["O", 0.3648, 0.6769, 0.7737], ["O", 0.0015, 0.6054, 0.4545], ["O", 0.1693, 0.6125, 0.2552], ["O", 0.8398, 0.3399, 0.4138], ["O", 0.9342, 0.2441, 0.0691], ["Be", 0.5826, 0.206, 0.9634], ["Zr", 0.6137, 0.9091, 0.771], ["O", 0.5723, 0.9894, 0.2864], ["Zr", 0.1742, 0.0042, 0.773], ["Be", 0.0261, 0.7108, 0.5547], ["Zr", 0.0289, 0.6544, 0.1231]]}, "run_times": ["r²SCAN and HSE06 on the channel's crystal in our DFT code (8 atoms): 8 s on 16 vCPUs (Intel Xeon).", "melt, quench and vibrations of the glass with PET-MAD, 6 runs (120 atoms): 2,564 to 3,360 s each on 4 vCPUs (AMD EPYC).", "r²SCAN relaxation of the glass in our DFT code, 6 runs (120 atoms): 174 to 343 s each on 16 vCPUs (AMD EPYC, Intel Xeon).", "levels of the glass in our DFT code, once with HSE06 and twice with dielectric-dependent PBE0, 6 runs (120 atoms): 174 to 747 s each on 16 vCPUs (AMD EPYC, Intel Xeon).", "melt and quench of the insulator on the channel with PET-MAD, 10 runs (288 atoms): 1,456 to 3,113 s each on 16 vCPUs (AMD EPYC).", "r²SCAN relaxation of the stack in our DFT code, 10 runs (384 atoms): 166 to 256 s each on 16 vCPUs (AMD EPYC, Intel Xeon)."]}